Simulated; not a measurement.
{"formula": "CdCr2Se4", "space_group": "Fd-3m", "property": "sound speeds, the Debye temperature, and rough estimates of the thermal conductivity", "method": {"name": "Christoffel's equation for sound, starting from the crystal as relaxed in optB88-vdW", "program": "VASP 6.6.1", "run_in": "optB88-vdW", "by_quantity": ["Debye temperature, longitudinal speed of sound, transverse speed of sound: optB88-vdW, from the elastic constants"], "in_general": "The elastic constants, from strained cells in the ground state's own method, give the speeds and the Debye temperature. Cahill's model gives the conductivity of a glass, and Slack's formula a rough one for the crystal, with no scattering calculated and the anharmonicity guessed from Poisson's ratio. In our test on 51 measured crystals, with r²SCAN's elastic constants, Slack's was typically off by a factor of 2.6, either way. The ground state's own program gives the stresses. Our own scripts fit the elastic constants to them, and apply the published formulas."}, "values": {"longitudinal_sound_speed_of_a_polycrystal_in_km/s": 4.27, "shear_sound_speed_of_a_polycrystal_in_km/s": 2.09, "Debye_mean_of_the_sound_speeds_in_km/s": 2.33, "highest_sound_speed_in_any_direction_in_km/s": 4.5, "lowest_sound_speed_in_any_direction_in_km/s": 1.68, "acoustic_impedance_of_a_polycrystal_in_MRayl": 23.7, "Debye_temperature_from_the_elastic_constants_in_K": 245, "least_lattice_thermal_conductivity_at_300_K_by_Cahill's_model_in_W/(m_K)": 0.55, "lattice_thermal_conductivity_at_300_K_by_Slack's_formula_in_W/(m_K)": 1.3}, "structure": {"origin_choice": 2, "cell": {"a": 10.848}, "sites": [["Cd", "8a", 0.125, 0.125, 0.125], ["Cr", "16d", 0.5, 0.5, 0.5], ["Se", "32e", 0.2651, 0.2651, 0.2651]], "relaxed_in": "optB88-vdW", "starting_structure": "a measured one from the Crystallography Open Database"}, "notes_on_the_results": {"notes": ["Sound, from the elastic constants by VASP's optB88-vdW: in a polycrystal 4.27 km/s lengthwise and 2.09 in shear, from a bulk modulus of 68.7 GPa, a shear modulus of 24.2 GPa and a density of 5.54 g/cm³. Its acoustic impedance is 23.7 MRayl.", "The three waves' speeds in km/s are 4.02, 2.43 and 2.43 along a. Over all directions they range from 1.68 to 4.50.", "Debye temperature: 245 K, from a mean speed of 2.33 km/s, which is over the single crystal's directions and weights the slowest waves most.", "Cahill's model gives 0.55 W/(m K) at 300 K for the conductivity that its lattice would have as a glass, which is roughly the least that it could have.", "Slack's formula gives 1.3 W/(m K) at 300 K, for 14 atoms in the primitive cell and a Grüneisen parameter of 2.07, which is only guessed from Poisson's ratio, 0.34. No scattering of phonons was calculated."]}, "run_times": {"this_calculation": ["The learned potential PET-OMat, finite-difference Hessian to precondition DFT's relaxation, 3 runs (14 atoms): 12 to 13 s each on 4 vCPUs (AMD EPYC), summing to 38 s.", "VASP, optB88-vdW relaxation in a fixed cell for the elastic constants, 3 runs (14 atoms, 8×8×8 k-mesh, spin-polarised): from 9.0 min (2 steps) to 40 min (3 steps) on 16 vCPUs (AMD EPYC), summing to 87 min.", "Together these used 23 vCPU-hours."]}}